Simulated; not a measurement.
{"formula": "ZnRhTeO6", "space_group": "P-31c", "property": "magnetic moments under pressure", "method": {"name": "r²SCAN, from cells of slightly less and more volume with the shape and atoms relaxed, at 0 K", "program": "dft", "known_error": "In our tests of r²SCAN on three strongly magnetic metals, the net moment's fall with pressure was within 12% of the measured one in two of them, but three times too small in YFe₂, and in 29 crystals whose d ln m/d ln V was 1 or more, another meta-GGA found no magnetic order in half, and typically differed by a factor of two in the rest."}, "notes": ["The values leave out spin–orbit coupling.", "The remaining notes are on the crystal's structure and ground state.", "Without a U, r²SCAN can turn an insulating oxide or halide with moments into a metal.", "The magnetic orders were compared without spin–orbit coupling, which is strong on Rh, and can change which is lowest.", "r²SCAN can give a metal moments that are too large, or that the real one lacks, and can choose the wrong order."], "values": {"log_moment_slope_with_log_volume": 0.08, "hydrostatic_bulk_modulus_GPa": 140}, "structure": {"cell": {"a": 5.108, "c": 8.853}, "sites": [["Zn", "2b", 0, 0, 0], ["Rh", "2c", "1/3", "2/3", 0.25], ["Te", "2d", "2/3", "1/3", 0.25], ["O", "12i", 0.006, 0.3525, 0.6319]], "relaxed_in": "r²SCAN", "starting_structure": "a calculated one from the Alexandria database"}, "ground_state": {"method": "r²SCAN", "program": "dft", "energy_above_hull_meV_per_atom": 60, "magnetic_order": "ferromagnetic"}, "notes_on_the_results": {"notes": ["With 2% less and more volume (steps of 0.02 in ln V), and the shape and atoms relaxed, in the same magnetic order, the pressure changes by +2.96 and −2.65 GPa, which is a bulk modulus of 140 GPa. Each 1% of volume changes a by 0.18% and c by 0.64%.", "The integral of the spin density's size, which is 0.12 μB per atom, changes by −0.15% when squeezed and by +0.15% when stretched, so d ln m/d ln V is 0.08. The net moment doesn't change."]}, "run_times": {"this_property": ["r²SCAN relaxation in a fixed cell, 7 runs (18 atoms, 432 k-points, spin-polarised): from 39 s (2 steps) to 98 s (5 steps) on 16 vCPUs (AMD EPYC), summing to 7.1 min."]}}